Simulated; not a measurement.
{"formula": "CuIn2GeO6", "space_group": "P1", "property": "band gap and magnetic moments under pressure", "method": {"name": "r²SCAN, from cells of slightly less and more volume with the shape and atoms relaxed, at 0 K", "program": "dft", "known_error": "In our tests of r²SCAN on nine mostly stiff crystals without moments, the gap's dE/d ln V was on average 1.0 eV from the measured one and its dE/dP 7 meV per GPa, though a soft crystal's error per GPa can be many times that, and those tests say nothing of a magnet's slopes."}, "notes": ["The remaining notes are on the crystal's structure and ground state.", "r²SCAN can choose the wrong magnetic order, or give one to a crystal that really has none."], "caution": "The crystal's structure or ground state is in some doubt; see the notes after the results.", "values": {"gap_slope_with_pressure_meV_per_GPa": -11.8, "gap_slope_with_log_volume_eV": 1.89, "least_direct_gap_slope_with_log_volume_eV": 1.65, "log_moment_slope_with_log_volume": 0.12, "hydrostatic_bulk_modulus_GPa": 160}, "structure": {"cell": {"a": 5.141, "b": 5.301, "c": 5.405, "alpha": 62.79, "beta": 89.8, "gamma": 61.77}, "sites": [["Cu", "1a", 0, 0, 0], ["In", "1a", 0.2142, 0.5565, 0.646], ["In", "1a", 0.7302, 0.5437, 0.1609], ["Ge", "1a", 0.5074, 0.9778, 0.5232], ["O", "1a", 0.1508, 0.0712, 0.3078], ["O", "1a", 0.297, 0.0714, 0.801], ["O", "1a", 0.423, 0.4077, 0.3387], ["O", "1a", 0.6108, 0.5302, 0.7788], ["O", "1a", 0.7792, 0.8295, 0.3109], ["O", "1a", 0.8831, 0.8172, 0.8079]], "relaxed_in": "r²SCAN", "starting_structure": "a calculated one from the Alexandria database"}, "ground_state": {"method": "r²SCAN", "program": "dft", "energy_above_hull_meV_per_atom": 78, "band_gap_eV": 1.15, "magnetic_order": "antiferromagnetic"}, "notes_on_the_results": {"notes": ["With 2% less and more volume (steps of 0.02 in ln V), and the shape and atoms relaxed, in the same magnetic order, the pressure changes by +3.35 and −3.05 GPa, which is a bulk modulus of 160 GPa. Each 1% of volume changes a by 0.20%, b by 0.23% and c by 0.36%, and the angles too.", "The r²SCAN gap changes by −38 meV when squeezed and by +38 meV when stretched, so dE/d ln V is 1.89 eV and dE/dP is −11.8 meV per GPa.", "The least direct gap changes by −33 meV when squeezed and by +33 meV when stretched, so its dE/d ln V is 1.65 eV and its dE/dP is −10.3 meV per GPa.", "The integral of the spin density's size, which is 0.11 μB per atom, changes by −0.22% when squeezed and by +0.24% when stretched, so d ln m/d ln V is 0.12.", "The remaining notes are on the crystal's structure and ground state.", "Without a U, the gap in r²SCAN of a compound with moments on an open d shell can be several times too narrow."]}, "run_times": {"this_property": ["r²SCAN relaxation in a fixed cell, 11 runs (20 atoms, 192 k-points, spin-polarised): from 70 s (3 steps) to 2.9 min (5 steps) on 16 vCPUs, summing to 22 min.", "r²SCAN single point with band energies, 3 runs (20 atoms, 192 k-points, spin-polarised): from 43 s (bands at 55 k-points) to 2.3 min (bands at 97 k-points) on 16 vCPUs (Intel Xeon), summing to 4.0 min.", "Together these used 6.8 vCPU-hours."]}}